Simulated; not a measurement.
{"material": "amorphous Zn₇₄In₁₆W₁₀ oxide", "family": "amorphous oxide semiconductors", "design": {"base": "Zn", "second": "In", "second_percent": 16, "third": "W", "third_percent": 10, "fourth": null, "fourth_percent": 0}, "nominal_atomic_percent": {"In": 7.02, "O": 56.14, "W": 4.39, "Zn": 32.46}, "method": "One cell of this glass, which learned potentials quenched from the melt and DFT then relaxed. One cell's values scatter about the glass's. Springs kept the hot anions from pairing. So fast a quench leaves more disorder than a real glass has, and the composition may really crystallise or unmix. VASP then calculated the cells in r²SCAN+rVV10 at one k-point, without spin. A cell counts as relaxed if no force is over 0.15 eV/Å. A learned potential proposes how the ions follow a strain or a field, and directions in which it slides are pinned. That can leave one cell's modulus a fifth too high. The moduli are Voigt's averages, an upper bound. Neighbours are counted within 1.32 times the cation's usual distance to its three nearest anions, and their means are over the cations. The mean bond length averages each kind of bond's median. The formation energy is from the elements' crystals and molecules, whose runs had their own cutoff and k-meshes, with no correction. The electrons' responses are plain r²SCAN's. The spectrum is of independent electrons on a finer mesh, with the empty bands raised by HSE06's shift. Tauc's line is fitted where α is 30,000 to 200,000 per cm, and no gap is given where it ends well below the cells' lowest transitions. The index is at 633 nm, from ε∞ in a finite field, with that spectrum's dispersion.", "check_against_measurements": {"summary": "Against measurements on dense films and bulk glasses of oxides and oxynitrides, this method's mean error, and its root-mean-square error in a change, were: density 1% low and 5% (45 cases); Young's modulus 18% low and 21% (29 cases); index 1% high and 3% (34 cases); dielectric constant κ 3% low and 37% (76 cases); Tauc gap 13% low and 23% (31 cases, and 1 with no value). Over amorphous materials of all sorts, they were 1% high and 2% for 50 bond lengths, and 1% high and 13% for 53 coordination numbers. No formation energy or thermal conductivity was compared.", "properties": {"density": {"bar": "met", "least_change_taken_as_resolved": "12%"}, "Young's modulus": {"bar": "missed, with an error in a change of 21% (23% among films), against a bar of 11% and 64% for predicting no change", "least_change_taken_as_resolved": "26%"}, "refractive index": {"bar": "missed, with an error in a change of 4.1% among films, against a bar of 3.5% and 19% for predicting no change", "least_change_taken_as_resolved": "7%"}, "dielectric constant κ": {"bar": "missed, with an error in a change of 37% (45% among films), against a bar of 15% and 90% for predicting no change", "least_change_taken_as_resolved": "57%"}, "mean bond length": {"bar": "missed, with an error in a change of 2.7% among films, against a bar of 2% and 22% for predicting no change", "least_change_taken_as_resolved": "4%"}, "mean coordination number": {"bar": "missed, with an error in a change of 13% (15% among films), against a bar of 10% and 69% for predicting no change", "least_change_taken_as_resolved": "17%"}}}, "atoms_in_the_cell": {"In": 6, "O": 57, "W": 5, "Zn": 33}, "density_g_per_cm3": 6.323, "youngs_modulus_gpa": 100.252, "mean_coordination": 4.591, "mean_bond_length_angstrom": 2.005, "formation_energy_ev_per_atom": -1.731, "bulk_modulus_gpa": 111.524, "shear_modulus_gpa": 37.126, "failures": [], "structure_from_the_learned_potential": {"cubic_cell_side_angstrom": 10.75, "positions_angstrom": {"In": [[8.629, 2.115, 1.629], [2.131, 0.065, 5.761], [8.796, 9.977, 3.087], [6.309, 9.619, 1.472], [4.968, 8.369, 6.909], [3.569, 9.273, 10.267]], "O": [[2.507, 5.435, 9.517], [0.312, 6.387, 7.212], [9.345, 9.497, 5.136], [0.39, 3.309, 7.598], [7.6, 8.092, 2.581], [5.137, 4.652, 1.061], [4.097, 2.366, 10.29], [5.307, 10.63, 10.693], [10.692, 1.547, 1.371], [6.785, 2.822, 2.38], [9.191, 8.168, 7.674], [8.088, 0.132, 1.147], [9.886, 3.753, 2.228], [6.604, 2.047, 5.694], [8.961, 1.305, 3.65], [10.398, 0.017, 9.535], [9.148, 1.648, 6.855], [9.869, 7.137, 10.35], [5.918, 6.854, 5.69], [1.093, 1.832, 5.134], [8.327, 5.005, 8.091], [3.34, 6.926, 6.719], [8.895, 6.857, 5.231], [2.167, 7.682, 1.941], [1.466, 10.272, 3.75], [4.075, 9.708, 8.314], [0.868, 9.046, 6.608], [9.662, 6.467, 2.36], [10.159, 9.058, 1.755], [0.622, 7.294, 4.696], [6.679, 10.563, 3.392], [7.716, 2.413, 10.418], [2.347, 10.531, 0.747], [10.366, 4.331, 10.415], [4.416, 5.756, 3.39], [7.535, 8.415, 0.062], [3.601, 9.323, 5.362], [7.558, 10.503, 8.563], [2.047, 2.618, 2.29], [7.714, 5.727, 0.491], [3.895, 1.486, 5.73], [6.221, 7.434, 8.411], [5.664, 1.862, 8.149], [4.552, 3.224, 3.581], [4.361, 7.468, 0.304], [1.593, 4.944, 1.521], [7.114, 5.239, 3.45], [1.842, 8.191, 9.539], [3.371, 3.163, 7.677], [5.308, 4.316, 6.296], [1.723, 0.572, 7.828], [4.592, 9.093, 2.667], [6.26, 9.929, 6.205], [5.802, 4.847, 9.115], [2.323, 4.695, 5.082], [9.803, 4.146, 5.154], [1.517, 2.635, 10.346]], "W": [[5.061, 2.533, 6.593], [8.675, 7.161, 0.94], [9.974, 8.074, 6.024], [0.555, 3.543, 1.008], [5.658, 4.33, 2.7]], "Zn": [[2.064, 6.822, 8.136], [0.958, 1.268, 3.183], [4.042, 4.175, 9.404], [5.637, 6.514, 10.063], [7.692, 0.384, 6.653], [0.449, 7.704, 2.763], [0.917, 9.579, 8.552], [9.692, 6.301, 8.595], [2.855, 1.667, 8.881], [6.528, 5.726, 7.339], [1.941, 3.165, 6.288], [9.085, 5.011, 3.587], [7.104, 7.116, 4.235], [1.129, 4.205, 9.045], [7.563, 4.219, 9.761], [2.266, 7.95, 5.443], [2.701, 9.582, 2.505], [2.711, 4.114, 3.304], [5.897, 1.81, 10.511], [8.549, 0.384, 10.037], [7.653, 8.609, 8.817], [9.246, 3.702, 7.037], [4.177, 5.699, 5.404], [6.939, 1.61, 3.906], [5.66, 10.663, 8.588], [10.67, 1.408, 8.1], [5.271, 9.863, 4.482], [2.91, 1.648, 0.86], [9.926, 2.124, 5.082], [0.548, 5.367, 5.515], [2.183, 6.653, 0.286], [0.305, 10.446, 0.634], [4.111, 7.243, 2.258]]}}, "structure_relaxed_by_dft": {"cubic_cell_side_angstrom": 10.71, "positions_angstrom": {"In": [[8.534, 2.107, 1.617], [2.086, 0.156, 5.645], [8.757, 9.898, 3.048], [6.25, 9.377, 1.475], [4.943, 8.526, 6.957], [3.603, 9.237, 10.304]], "O": [[2.485, 5.437, 9.478], [0.34, 6.377, 7.183], [9.26, 9.404, 5.102], [0.336, 3.324, 7.601], [7.581, 7.953, 2.518], [5.099, 4.738, 1.048], [4.144, 2.298, 10.228], [5.297, 10.65, 0.141], [10.548, 1.486, 1.237], [6.526, 2.684, 2.186], [9.129, 8.052, 7.64], [8.023, 0.094, 1.165], [9.788, 3.697, 2.236], [6.655, 2.135, 5.528], [8.995, 1.263, 3.611], [10.37, 10.673, 9.445], [9.141, 1.647, 6.813], [10.159, 6.938, 10.381], [5.923, 6.937, 5.698], [1.199, 1.993, 4.962], [8.25, 5.026, 8.035], [3.394, 7.002, 6.728], [8.898, 6.752, 5.164], [2.147, 7.703, 1.769], [1.344, 10.242, 3.716], [4.09, 10.054, 8.424], [0.822, 9.028, 6.535], [9.686, 6.42, 2.382], [10.124, 8.949, 1.716], [0.67, 7.237, 4.682], [6.681, 10.427, 3.359], [7.659, 2.361, 10.375], [2.305, 10.496, 0.727], [10.124, 4.161, 10.274], [4.524, 5.855, 3.413], [7.807, 8.424, 0.001], [3.547, 9.378, 5.433], [7.58, 10.463, 8.526], [1.913, 2.593, 2.224], [7.754, 5.761, 0.413], [3.93, 1.488, 5.639], [6.065, 7.513, 8.451], [5.793, 1.93, 8.012], [4.491, 3.238, 3.624], [4.852, 7.768, 0.489], [1.362, 5.015, 1.313], [7.114, 5.067, 3.423], [1.933, 8.213, 9.448], [3.443, 3.048, 7.666], [5.302, 4.36, 6.275], [1.692, 0.63, 7.682], [4.478, 9.084, 2.779], [6.234, 9.967, 6.15], [5.758, 4.869, 9.091], [2.377, 4.666, 5.198], [9.799, 4.116, 5.156], [1.462, 2.637, 10.282]], "W": [[5.127, 2.555, 6.477], [8.79, 7.127, 0.914], [9.936, 7.997, 5.997], [0.443, 3.539, 0.927], [5.538, 4.399, 2.719]], "Zn": [[2.102, 6.76, 8.084], [0.7, 1.195, 3.019], [4.018, 4.091, 9.358], [5.66, 6.444, 10.138], [7.668, 0.413, 6.633], [0.51, 7.672, 2.79], [0.964, 9.577, 8.439], [9.69, 6.211, 8.586], [3.245, 1.304, 8.641], [6.453, 5.8, 7.338], [1.927, 3.146, 6.459], [9.089, 4.994, 3.606], [7.076, 7.045, 4.208], [1.164, 4.163, 9.026], [7.507, 4.125, 9.661], [2.269, 7.959, 5.45], [2.656, 9.622, 2.501], [2.534, 3.412, 3.783], [5.842, 1.893, 0.354], [8.538, 0.366, 10.038], [7.616, 8.57, 8.739], [9.149, 3.694, 7.003], [4.169, 5.742, 5.414], [6.837, 1.543, 3.774], [5.78, 0.152, 8.915], [10.635, 1.441, 8.147], [5.229, 9.824, 4.471], [2.802, 1.684, 0.73], [9.924, 2.125, 5.058], [0.578, 5.327, 5.507], [1.573, 6.703, 0.155], [0.291, 10.338, 0.572], [3.991, 7.232, 2.21]]}}, "run_times": ["melt and quench on the learned potential PET-MAD-S 1.6 (with VASP's single points, to correct its pressure), 6 runs (99 to 102 atoms): 3,182 to 4,329 s each on 16 vCPUs (AMD EPYC, Intel Xeon).", "r²SCAN+rVV10 relaxation in VASP, 6 runs (99 to 102 atoms): 1,095 to 5,999 s each on 16 vCPUs (AMD EPYC, Intel Xeon).", "r²SCAN response to a field in VASP, 4 runs (99 to 102 atoms): 3,025 to 5,056 s each on 16 vCPUs (AMD EPYC).", "r²SCAN+rVV10 force constants in VASP, 4 runs (99 to 102 atoms): 1,952 to 3,228 s each on 16 vCPUs (AMD EPYC, Intel Xeon).", "r²SCAN+rVV10 elastic constants in VASP, 6 runs (99 to 102 atoms): 2,995 to 5,792 s each on 16 vCPUs (AMD EPYC).", "HSE06 levels in VASP, 4 runs (99 to 102 atoms): 397 to 462 s each on 16 vCPUs (AMD EPYC).", "r²SCAN optical spectrum in VASP, 4 runs (99 to 102 atoms): 1,841 to 2,242 s each on 16 vCPUs (AMD EPYC)."]}